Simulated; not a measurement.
{"film": "Rh", "face": "Rh(111)", "precursor": "Rh(cod)Cp", "co_reactants": ["HCOOH"], "abbreviations": {"cod": "1,5-cyclooctadiene, C8H12", "CpH": "cyclopentadiene, C5H6", "Cp": "cyclopentadienyl, C5H5"}, "about": "A calculated cycle of thermal atomic layer deposition (ALD), in growth on one face of the film itself, so it says nothing of nucleation on another material. Its values are calculated, and use a measurement only where they say so. The precursor and the process may never have been tried, and volatility wasn't calculated. * marks an adsorbed species, (g) a gas and (s) a solid. Formulas show which atoms are joined, and no multiple bonds.", "caveat": "In rev-vdW-DF2's tests of this slab with Cl, CO and an adatom, a finer k-mesh than the energies' moved an energy of adsorption by up to 0.01 eV (0.6%), a wider cell (where the site was the same) by 0.04 eV (2.1%), and more held layers by 0.06 eV (3.0%), where the percentages are of those energies' mean size. The clean slab has no moment in rev-vdW-DF2, but r²SCAN+rVV10 has a magnetic state that is 3 meV an atom lower, which isn't used.", "series": ["Thermal ALD on Rh(111) with HCOOH, in which the metal's precursor changes", "Thermal ALD on Rh(111) from Rh(cod)Cp, in which the co-reactant changes", "Thermal ALD from Rh(cod)Cp and HCOOH, in which the film or its face changes"], "conditions": "Rh(cod)Cp at 10 Pa for 2 s, then HCOOH at 100 Pa for 10 s, each followed by 5 s in vacuum.", "method": {"slab": "The slab was cut from the crystal at rev-vdW-DF2's lattice (a = 3.811 Å), and is 6.6 Å thick, with its lowest 50% of atoms held.", "dft": "Plane-wave PAW DFT in our DFT code. Each adsorbed fragment and each step was calculated alone on a slab about 11 to 14 Å wide. Learned potentials proposed poses and paths, and rev-vdW-DF2 gave the structures and the adsorbates' harmonic vibrations. r²SCAN+rVV10, optB88-vdW and RPBE are single points on those. optB88-vdW is close kin to rev-vdW-DF2, so their agreement shows little. RPBE has no dispersion, and can leave a molecule unbound on those structures, which acts as a false barrier to its landing, so its kinetics means little for bulky precursors.", "network": "The steps were listed by rule: the loss of each ligand, the scissions of small fragments, chosen transfers of H and of ligands, and the ways to volatile products. A step outside that list may be faster. A metal complex or silane that any of our cycles doses is taken only in the pose in which it lands, even where a step makes it on the face. Some have a form that is lower by 0.2 to about 2 eV, so such a step can be far too slow. A larger ligand breaks down only by the one or two routes that a rough search with the learned potential PET-MAD found easiest, and takes H in one order. That choice matters: for one Ru precursor, adding other cycles' carbon fragments cut the growth 7 to 600 times, and the precursor's own deposition thousands of times.", "rates": "Harmonic transition-state theory, on the adsorbates' own modes less a saddle's lowest, with those under 50 cm⁻¹ raised to that, and ideal gases with their full entropy. There's no tunnelling, and equivalent paths count once. Diffusion and a molecule's landing in its adsorbed state are assumed to have no barrier. An atom joins or leaves a solid, with no barrier, as a bare adatom. On a flat face a lone one usually lies well above the solid, so the last ligand may leave more easily at a real step or island. A metal atom can also do so with one of the face's O, as at a kink, and in a further run with one halogen. Either can give etching, which may or may not be real. Where DFT's layers of a compound film's own elements, or of Al or Zn, gather into islands, atoms also pass straight between those and the solids, which can speed etching as well as growth, though a step's values are a lone adatom's. Other atoms first have to leave theirs.", "simulation": "Our own mean-field rate equations, with 15 sites a nm² and nothing fitted to measurements, ran from the clean face for up to 100 cycles. Residues can go on building up for thousands, so even a growth that isn't marked as still changing may later fall, or stop. By-products never return, one with a metal, Si or B but no C or H leaves no faster than its vapour pressure in that functional allows (where it isn't also a reactant, and the calculated solids and 100 Pa of O2 can make it up; RPBE's is often many powers of ten above the others', and can give false etching), and the face keeps its structure. In a cycle, residues stay on top and block the face, and a solid that their chemical potentials favour is only noted. The precursor was also run by itself, on the steps that all its cycles on this face share, and once more with its metal's carbides, nitrides, oxides and phosphides free to grow and one atomic layer of the film within reach. Any carbon of its own can also become graphite, with no barrier, in a third such run, and in no other. In those three its own O, and its N except on a nitride, are crowded as its other fragments are. No other solid has a surface of its own, so the model can miss the growth of an oxide that ends a real window. The cycles ended sooner only where they repeated exactly, or were very slow to integrate. Any others are marked as still changing if their deposit varied by over 5% plus 0.005 atoms a nm² in the last 30, unless they swing. A swing's mean can depend on the time steps. Bare foreign adatoms that are under 1e-20 a site name no solid, unless the face also holds islands of them, or bare carbon chains.", "crowding": "A fragment's binding weakens as in DFT's layers of it, or of one with the same two or more atoms other than H, and steeply beyond the densest, which a small cell can make too sharp for a large ligand. Any other, and NH3, is raised by the layer's spreading pressure times its van der Waals footprint, and if it's volatile by at most its binding. Any attraction in DFT's layers is left out, unless single atoms gather into islands. A gas with a calculated vapour pressure counts as volatile above 1e-4 Pa, a sharp switch that can itself start or stop the growth. Only this cycle's own layers lend their curves, so another cycle on this face may crowd the same fragment differently. A molecule that may lie on top of the layer takes almost no room, so one that evaporates slowly can pile up past a layer. A metal complex's saddle is raised as its reactants are, and any other by the mean of its two sides. There are no hydrogen bonds between unlike species, so NH3 and H2O are hindered too much. In 5678 of our rev-vdW-DF2 calculations of a fragment or a saddle in a layer of another, made after this rule was chosen, the mean rise was 0.52 eV, and 0.80 eV by this rule, whose mean error was 0.50 eV (77% of the rises' mean size). 40% of those layers were of O, CO, Cl or F, and 75% on pure metals. A full layer can jam, since a step's products need their whole size in it, which can give a false lack of growth. Growth can be very sensitive to those sizes: making one residue 7% smaller cut one cycle's a hundredfold, and giving fragments that differ only in H their own sizes, in place of one, moved some onsets by over 200 K, in several functionals alike. The model also assumes that H crowds only H, that bare metal atoms crowd only each other, that a co-reactant's own O, N, halogen, Si, B, Al or Zn species crowd only each other (but for O beside a halide or oxide precursor), and that all the rest crowd each other. In DFT's layers those groups do crowd each other. The assumption stands in for a real layer's defects and for reactions on top of it, so the groups' amounts can add up to more than a real face holds. One further run has a single group. Where a layer was calculated in two cells, and its lone fragment binds more strongly in the wider one than in the narrower, that gain counts as part of the crowding here, also for the fragments that take its curve, and so isn't in the printed steps."}, "checks_against_measurements": ["This model missed our pass mark against published processes (70% of each outcome right, and temperatures within 50 K, better than guessing their median and 75% in order). So did an earlier version, whose cases guided its changes. It ran at its own doses, on flat faces, and is fitted to no case, but wasn't built blind to any. Growth counted, self-limited or not, at any temperature that the paper tried, unless one foreign solid stayed favoured. The figures are rev-vdW-DF2's. Its new cases are too few for a pass. Of 6 processes that grew the metal, it grew it in 3, but all of those are just old cases with one more dose. In 6 that grew an oxide or a nitride, it grew no metal, but nothing else either. For 7 precursors, its temperatures of decomposition were a mean 219 K from the published ones (42% of the absolute temperature; +162 K with its sign), or 120 K (23%; +40 K) if their carbon can become graphite, against 85 K for guessing their median. Many of the published ones are only upper bounds, and one is disputed. On the old cases, which are no test of the changes, it grew the metal in 19 of the 24 that did (RPBE in 4, and rev-vdW-DF2 in 2 if every adsorbate crowds every other), and wrongly in 3 of the 11 that didn't. It was off by 78 K (16%; +58 K) in 18 lowest reported temperatures of growth, against 47 K for guessing, and by 267 K (50%; +255 K) in 8 of decomposition, or 126 K (24%; +37 K) with graphite, against 86 K. Temperatures outside 50 to 650 °C count as those ends, and without graphite 9 of the 15 precursors didn't decompose below 650 °C. Most of the processes that grew the metal burn the ligands of Ru, Rh or Ir, and none confirms the model's growth from a chloride, or of a silicide or an aluminide.", "Against the tabulated enthalpies of 26 whole reactions of 12 precursors (halides, carbonyls and RuO₄), for each molecule of precursor, the mean absolute error was 1.57 eV (47% of the mean size) in rev-vdW-DF2, 1.59 (47%) in r²SCAN+rVV10, 1.94 (57%) in optB88-vdW and 1.76 (52%) in RPBE. Every one was too far uphill in every method, so the methods' spread doesn't show this error. VASP repeated three of them in all but RPBE, and was a further 0.05 to 0.36 eV uphill (2% to 13% of the error). In rev-vdW-DF2, 93 differences between them of over 0.3 eV (5.1 on average) were 15% off, and 95% had the right sign. So rev-vdW-DF2 missed our pass mark (0.5 eV and 15%). For 3 that burn two precursors' ligands, the mean absolute error was 5.53 eV (8.9% of the mean size) in rev-vdW-DF2, 4.46 (7.1%) in r²SCAN+rVV10, 5.67 (9.1%) in optB88-vdW and 4.88 (7.8%) in RPBE. So rev-vdW-DF2 missed our pass mark (the same).", "Against 15 barriers of small molecules on Ru, Rh, Ir and NiAl, derived from measurements (three are those of functionals that match molecular beams, one of them RPBE), the mean absolute error was 0.41 eV (46% of the mean size) in rev-vdW-DF2, 0.50 (55%) in r²SCAN+rVV10, 0.35 (39%) in optB88-vdW and 0.16 (18%) in RPBE. On average rev-vdW-DF2 put the 7 from the gas 0.56 eV (77%) too low, the 5 splittings on the surface 0.29 eV (31%) too low and the 3 recombinations 0.28 eV (22%) too high. In rev-vdW-DF2, 29 differences between them of over 0.2 eV (0.87 on average) were 58% off, and 86% had the right sign. So rev-vdW-DF2 missed our pass mark (0.2 eV and 25%, with differences under 50% off and 85% right in sign). RPBE met it. Trends between faces are barely tested. No measured case had a halogen, a precursor or a large ligand, or was on Mo or a silicide.", "Against 9 binding energies of H, O and small molecules on Ru, Rh and Ir, derived from measurements, the mean absolute error was 0.33 eV (29% of the mean size) in rev-vdW-DF2, 0.49 (43%) in r²SCAN+rVV10, 0.33 (29%) in optB88-vdW and 0.29 (25%) in RPBE. In rev-vdW-DF2, all of them were too strong. RPBE's error is mostly that of NH₃ and two alkanes, which it binds too weakly or not at all. In rev-vdW-DF2, 7 differences between them of over 0.2 eV (0.61 on average) were 25% off, and 100% had the right sign. So rev-vdW-DF2 missed our pass mark (0.2 eV and 25%, with differences under 50% off and 85% right in sign). Trends between faces are barely tested. No measured case had a halogen, a precursor or a large ligand, or was on Mo or a compound."], "this_network": {"fragments": 81, "steps": {"with a saddle": 115, "with an estimated top": 3}, "layers": 14}, "how_steps_are_given": "Each functional's list is the reaction energy and the barrier (electronic, in eV), and log10 of the rate constant per second at 200, 300 and 400 °C. All are for the bare face, and count from reactants that lie apart, so crowding changes them. A rate is the constant times each reactant's coverage, and a landing's is for one site at its dose's pressure. The bonds and the prefactor are rev-vdW-DF2's, and the prefactor goes with the electronic barrier at 300 °C. The lists of fastest steps rank only scissions, chosen transfers and desorption, and not additions or most other reverse steps, which may be faster.", "cycle": {"simulation": "rev-vdW-DF2's at 425 °C", "outcome": "self-limited growth, with solid C favoured", "its last cycle's balance for each Rh atom, to two figures, without traces but with side reactions, which an endless supply of gas can make huge": "Rh(cod)Cp(g) + 510000 HCOOH(g) → Rh(s) + 500000 CO2(g) + 8100 CO(g) + 500000 H2(g) + 8100 H2O(g)", "route": "One closed route along that cycle's net flows, for one unit of Rh. Others run beside it, so its net reaction needn't be the balance.", "net": {"reaction": "Rh(cod)Cp(g) + 13 HCOOH(g) → Rh(s) + 26 CO(g) + 43/2 H2(g)", "electronic energy, and free energy at 200, 300 and 400 °C with each gas at 1 bar, in eV": {"rev-vdW-DF2": [32.03, 4.02, -0.65, -5.36], "r²SCAN+rVV10": [34.93, 6.91, 2.24, -2.46], "optB88-vdW": [29.72, 1.71, -2.96, -7.67], "RPBE": [27.07, -0.94, -5.61, -10.32]}, "agreement": "The functionals disagree on the sign at 300 °C, where they differ by up to 7.85 eV, or 274% of its mean size.", "by_other_methods": {"about": "Enthalpy at 298 K, partly from measurement. The gases and the solid's free atoms are in each method, in Gaussians, with rev-vdW-DF2's vibrations. The atoms condense by their elements' measured enthalpies of sublimation (CRC Handbook, 2000), and a compound forms from its elements in rev-vdW-DF2. It has no spin–orbit coupling, whose lowering of a heavy atom would put deposition further downhill. No rate or simulation uses it. Against the tabulated enthalpies of 12 reductions of gaseous halides and oxides by H₂, the mean absolute error was 0.46 eV (20% of the mean size) in ωB97M-V, 0.55 (23%) in ωB97M(2) and 0.35 (15%) in CCSD(T). So ωB97M-V missed our pass mark (0.5 eV and 15%). On the 26 reactions by which the slabs' methods were checked, the mean absolute error was 0.72 eV (21% of the mean size) in ωB97M-V, 0.85 (25%) in ωB97M(2) and 0.32 (9.4%) in CCSD(T). On the 3 that burn ligands, the mean absolute error was 1.68 eV (2.7% of the mean size) in ωB97M-V, 1.68 (2.7%) in ωB97M(2) and 0.32 (2.1%) in CCSD(T) (on the 1 that gave a value). No scored case had Rh or Ir.", "enthalpy_at_25_°C_eV": {"CCSD(T)": 18.47, "ωB97M-V": 19.98, "ωB97M(2)": 19.74}}}, "doses": [{"dose": "Rh(cod)Cp", "sum": "Rh(cod)Cp(g) + 3 C* → Rh(s) + 4 CCHCHC* + 9/2 H2(g)", "steps": [{"step": "Rh(cod)Cp(g) → Rh(cod)(Cp)*", "rev-vdW-DF2": [-1.54, 0.0, 3.7, 3.6, 3.6], "r²SCAN+rVV10": [-1.93, 0.0, 3.7, 3.6, 3.6], "optB88-vdW": [-1.51, 0.0, 3.7, 3.6, 3.6], "RPBE": [0.18, 0.18, -3.3, -2.9, -2.5]}, {"step": "Rh(cod)(Cp)* → Rh(cyclo[CCHCHCHCH])(cod)* + H*", "rev-vdW-DF2": [-1.94, 0.51, 8.7, 9.4, 10.0], "r²SCAN+rVV10": [-2.09, 0.53, 8.5, 9.3, 9.8], "optB88-vdW": [-1.91, 0.46, 9.2, 9.8, 10.3], "RPBE": [-1.05, 0.65, 7.2, 8.2, 8.9], "bonds_at_the_saddle": "C–H 1.43 Å", "log10_prefactor": 13.9}, {"step": "Rh(cyclo[CCHCHCHCH])(cod)* → Rh(cod)* + cyclo[CCHCHCHCH]*", "rev-vdW-DF2": [0.57, 0.72, 5.7, 7.0, 7.9], "r²SCAN+rVV10": [0.56, 0.74, 5.5, 6.8, 7.8], "optB88-vdW": [0.55, 0.67, 6.2, 7.4, 8.3], "RPBE": [0.36, 0.54, 7.6, 8.6, 9.2], "bonds_at_the_saddle": "Rh–C 3.29 Å", "log10_prefactor": 13.3}, {"step": "Rh(cod)* → Rh(cyclo[CH2CH2CHCHCH2CHCHCH])* + H*", "rev-vdW-DF2": [0.12, 0.98, 3.3, 4.9, 6.0], "r²SCAN+rVV10": [0.09, 0.9, 4.1, 5.5, 6.6], "optB88-vdW": [0.18, 1.06, 2.4, 4.2, 5.4], "RPBE": [0.2, 1.36, -0.8, 1.5, 3.2], "bonds_at_the_saddle": "C–H 1.18 Å", "log10_prefactor": 13.5}, {"step": "Rh(cyclo[CH2CH2CHCHCH2CHCHCH])* → Rh* + cyclo[CH2CH2CHCHCH2CHCHCH]*", "note": "Its top is the highest of several saddles.", "rev-vdW-DF2": [0.19, 1.14, 1.4, 3.3, 4.5], "r²SCAN+rVV10": [-0.02, 1.01, 2.8, 4.4, 5.5], "optB88-vdW": [0.3, 1.21, 0.6, 2.6, 4.0], "RPBE": [1.02, 1.96, -7.3, -4.0, -1.6], "bonds_at_the_saddle": "Rh–C 2.02 Å", "log10_prefactor": 13.3}, {"step": "cyclo[CH2CH2CHCHCH2CHCHCH]* → cyclo[CH2CHCHCHCH2CHCHCH]* + H*", "rev-vdW-DF2": [-0.43, 0.4, 9.9, 10.5, 10.9], "r²SCAN+rVV10": [-0.5, 0.38, 10.1, 10.6, 11.0], "optB88-vdW": [-0.34, 0.5, 8.9, 9.6, 10.2], "RPBE": [-0.25, 0.55, 8.4, 9.2, 9.8], "bonds_at_the_saddle": "C–H 1.48 Å", "log10_prefactor": 14.0}, {"step": "cyclo[CH2CHCHCHCH2CHCHCH]* → cyclo[CCHCH2CHCHCHCH2CH]* + H*", "rev-vdW-DF2": [0.06, 0.55, 8.6, 9.4, 10.0], "r²SCAN+rVV10": [0.03, 0.55, 8.5, 9.3, 9.9], "optB88-vdW": [0.13, 0.62, 7.8, 8.7, 9.4], "RPBE": [0.11, 0.61, 7.9, 8.8, 9.5], "bonds_at_the_saddle": "C–H 1.62 Å", "log10_prefactor": 14.2}, {"step": "cyclo[CCHCH2CHCHCHCH2CH]* → cyclo[CCCH2CHCHCHCH2CH]* + H*", "rev-vdW-DF2": [-0.12, 0.45, 9.4, 10.1, 10.5], "r²SCAN+rVV10": [-0.14, 0.46, 9.3, 10.0, 10.4], "optB88-vdW": [-0.06, 0.51, 8.8, 9.5, 10.1], "RPBE": [-0.08, 0.5, 8.9, 9.6, 10.1], "bonds_at_the_saddle": "C–H 1.57 Å", "log10_prefactor": 14.0}, {"step": "cyclo[CCCH2CHCHCHCH2CH]* → cyclo[CCCH2CHCHCCH2CH]* + H*", "rev-vdW-DF2": [-0.08, 0.58, 8.2, 9.0, 9.6], "r²SCAN+rVV10": [-0.11, 0.59, 8.0, 8.9, 9.5], "optB88-vdW": [0.08, 0.73, 6.6, 7.7, 8.5], "RPBE": [0.13, 0.79, 6.0, 7.2, 8.1], "bonds_at_the_saddle": "C–H 1.52 Å", "log10_prefactor": 14.1}, {"step": "cyclo[CCCH2CHCHCCH2CH]* → cyclo[CCCH2CHCHCCHCH]* + H*", "rev-vdW-DF2": [-0.29, 0.53, 9.0, 9.7, 10.3], "r²SCAN+rVV10": [-0.36, 0.49, 9.4, 10.1, 10.6], "optB88-vdW": [-0.18, 0.66, 7.6, 8.6, 9.3], "RPBE": [-0.19, 0.64, 7.9, 8.8, 9.5], "bonds_at_the_saddle": "C–H 1.49 Å", "log10_prefactor": 14.4}, {"step": "cyclo[CCCH2CHCHCCHCH]* → cyclo[CCCHCHCCHCHCH]* + H*", "rev-vdW-DF2": [-0.32, 0.69, 7.0, 8.1, 8.8], "r²SCAN+rVV10": [-0.42, 0.64, 7.4, 8.4, 9.2], "optB88-vdW": [-0.28, 0.76, 6.1, 7.4, 8.3], "RPBE": [-0.28, 0.75, 6.2, 7.5, 8.3], "bonds_at_the_saddle": "C–H 1.48 Å", "log10_prefactor": 14.1}, {"step": "cyclo[CCCHCHCCHCHCH]* → CCHCHCHCCHCHC*", "rev-vdW-DF2": [-0.56, 0.98, 3.1, 4.8, 6.1], "r²SCAN+rVV10": [-0.74, 0.96, 3.2, 4.9, 6.2], "optB88-vdW": [-0.52, 1.02, 2.5, 4.4, 5.7], "RPBE": [-0.53, 1.0, 2.8, 4.6, 5.9], "bonds_at_the_saddle": "C–C 1.95 Å", "log10_prefactor": 13.4}, {"step": "cyclo[CCHCHCHCH]* → CHCHCHCHC*", "rev-vdW-DF2": [-0.57, 0.85, 4.3, 5.8, 6.9], "r²SCAN+rVV10": [-0.67, 0.87, 4.1, 5.6, 6.7], "optB88-vdW": [-0.51, 0.9, 3.8, 5.4, 6.5], "RPBE": [-0.5, 0.89, 3.9, 5.4, 6.6], "bonds_at_the_saddle": "C–C 1.98 Å", "log10_prefactor": 13.3}, {"step": "CHCHCHCHC* → CCHCHCHC* + H*", "rev-vdW-DF2": [-0.23, 0.39, 10.6, 11.1, 11.6], "r²SCAN+rVV10": [-0.3, 0.35, 11.0, 11.5, 11.9], "optB88-vdW": [-0.21, 0.42, 10.2, 10.8, 11.3], "RPBE": [-0.27, 0.37, 10.8, 11.3, 11.7], "bonds_at_the_saddle": "C–H 1.50 Å", "log10_prefactor": 14.5}, {"step": "Rh* → Rh(s)", "reaction_energy_eV": {"rev-vdW-DF2": -1.55, "r²SCAN+rVV10": -1.62, "optB88-vdW": -1.47, "RPBE": -1.36}}, {"step": "CCHCHCHCCHCHC* → CHCHCHC* + CCHCHC*", "times": "2", "rev-vdW-DF2": [0.26, 1.37, -0.4, 2.1, 3.9], "r²SCAN+rVV10": [0.2, 1.45, -1.3, 1.3, 3.2], "optB88-vdW": [0.35, 1.34, -0.1, 2.3, 4.1], "RPBE": [0.24, 1.23, 1.1, 3.3, 4.9], "bonds_at_the_saddle": "C–C 1.98 Å", "log10_prefactor": 14.1}, {"step": "CHCHCHC* → CCHCHC* + H*", "times": "2", "rev-vdW-DF2": [-0.25, 0.33, 10.8, 11.2, 11.5], "r²SCAN+rVV10": [-0.31, 0.3, 11.0, 11.4, 11.7], "optB88-vdW": [-0.21, 0.38, 10.2, 10.7, 11.1], "RPBE": [-0.23, 0.36, 10.4, 10.9, 11.3], "bonds_at_the_saddle": "C–H 1.57 Å", "log10_prefactor": 14.1}, {"step": "C* + H* → CH*", "times": "2", "rev-vdW-DF2": [-0.28, 0.74, 5.5, 6.9, 7.8], "r²SCAN+rVV10": [-0.17, 0.82, 4.7, 6.2, 7.3], "optB88-vdW": [-0.35, 0.74, 5.5, 6.9, 7.9], "RPBE": [-0.37, 0.73, 5.6, 7.0, 8.0], "bonds_at_the_saddle": "C–H 1.61 Å", "log10_prefactor": 13.4}, {"step": "CH* + C* → CHC*", "rev-vdW-DF2": [0.45, 1.33, -1.1, 1.3, 3.1], "r²SCAN+rVV10": [0.57, 1.42, -2.1, 0.5, 2.4], "optB88-vdW": [0.45, 1.31, -1.0, 1.5, 3.2], "RPBE": [0.42, 1.3, -0.8, 1.6, 3.3], "bonds_at_the_saddle": "C–C 2.29 Å", "log10_prefactor": 13.0}, {"step": "CHC* + CH* → CHCHC*", "rev-vdW-DF2": [0.07, 1.21, 0.1, 2.3, 3.9], "r²SCAN+rVV10": [0.16, 1.35, -1.4, 1.2, 2.9], "optB88-vdW": [0.0, 1.17, 0.5, 2.7, 4.2], "RPBE": [0.01, 1.19, 0.3, 2.5, 4.1], "bonds_at_the_saddle": "C–C 2.00 Å", "log10_prefactor": 13.0}, {"step": "CCHCHCHC* + CHCHC* → CCHCHCHCCHCHC*", "rev-vdW-DF2": [-0.22, 1.1, 1.2, 3.2, 4.7], "r²SCAN+rVV10": [-0.16, 1.21, -0.1, 2.2, 3.8], "optB88-vdW": [-0.2, 1.08, 1.4, 3.4, 4.8], "RPBE": [-0.06, 1.16, 0.5, 2.7, 4.2], "bonds_at_the_saddle": "C–C 2.01 Å", "log10_prefactor": 12.9}, {"step": "2 H* → H2*, with no saddle by assumption", "times": "9/2", "note": "Many starts of H2* fell apart as they relaxed on the learned potential PET-MAD, so the simulation lets it split and rejoin with no saddle, beside any path that has one. DFT didn't test that.", "reaction_energy_eV": {"rev-vdW-DF2": 0.57, "r²SCAN+rVV10": 0.62, "optB88-vdW": 0.53, "RPBE": 0.53}}, {"step": "H2* → H2(g)", "times": "9/2", "rev-vdW-DF2": [9.4, 10.2, 10.7], "r²SCAN+rVV10": [0.65, 0.65, 7.4, 8.6, 9.3], "optB88-vdW": [0.39, 0.39, 10.3, 10.9, 11.3], "RPBE": [0.22, 0.22, 12.0, 12.3, 12.6], "log10_prefactor": 14.3}]}, {"dose": "HCOOH", "sum": "4 CCHCHC* + 13 HCOOH(g) → 26 CO(g) + 17 H2(g) + 3 C*", "steps": [{"step": "CCHCHC* → CHCHC* + C*", "times": "4", "rev-vdW-DF2": [0.54, 1.53, -2.7, 0.0, 2.0], "r²SCAN+rVV10": [0.39, 1.54, -2.8, 0.0, 1.9], "optB88-vdW": [0.56, 1.56, -3.1, -0.3, 1.7], "RPBE": [0.59, 1.58, -3.3, -0.4, 1.6], "bonds_at_the_saddle": "C–C 2.08 Å", "log10_prefactor": 13.5}, {"step": "HCOOH(g) → HCOOH*", "times": "13", "rev-vdW-DF2": [-0.74, 0.0, 5.1, 5.0, 5.0], "r²SCAN+rVV10": [-0.93, 0.0, 5.1, 5.0, 5.0], "optB88-vdW": [-0.77, 0.0, 5.1, 5.0, 5.0], "RPBE": [-0.09, 0.0, 2.2, 2.2, 2.2]}, {"step": "CHCHC* → CHC* + CH*", "times": "4", "rev-vdW-DF2": [-0.07, 1.14, 2.0, 4.1, 5.5], "r²SCAN+rVV10": [-0.16, 1.19, 1.5, 3.6, 5.1], "optB88-vdW": [0.0, 1.17, 1.7, 3.8, 5.2], "RPBE": [-0.01, 1.18, 1.6, 3.7, 5.2], "bonds_at_the_saddle": "C–C 2.00 Å", "log10_prefactor": 14.1}, {"step": "HCOOH* → HCOO* + H*", "times": "13", "rev-vdW-DF2": [-0.62, 0.4, 10.5, 11.0, 11.3], "r²SCAN+rVV10": [-0.79, 0.4, 10.6, 11.0, 11.3], "optB88-vdW": [-0.61, 0.41, 10.4, 10.9, 11.2], "RPBE": [-0.42, 0.46, 9.9, 10.4, 10.9], "bonds_at_the_saddle": "O–H 1.58 Å", "log10_prefactor": 14.5}, {"step": "HCOO* → HCO* + O*", "times": "13", "rev-vdW-DF2": [0.29, 1.15, 0.7, 2.8, 4.2], "r²SCAN+rVV10": [0.28, 1.17, 0.5, 2.6, 4.1], "optB88-vdW": [0.36, 1.21, 0.2, 2.3, 3.8], "RPBE": [0.52, 1.4, -1.9, 0.6, 2.4], "bonds_at_the_saddle": "C–O 1.78 Å", "log10_prefactor": 12.9}, {"step": "CHC* → CH* + C*", "times": "4", "rev-vdW-DF2": [-0.45, 0.87, 3.6, 5.2, 6.3], "r²SCAN+rVV10": [-0.57, 0.85, 3.9, 5.4, 6.5], "optB88-vdW": [-0.45, 0.86, 3.7, 5.2, 6.3], "RPBE": [-0.42, 0.87, 3.6, 5.1, 6.3], "bonds_at_the_saddle": "C–C 2.29 Å", "log10_prefactor": 12.8}, {"step": "CH* + O* → HCO*", "times": "8", "rev-vdW-DF2": [0.4, 1.68, -4.6, -1.5, 0.7], "r²SCAN+rVV10": [0.52, 1.84, -6.3, -2.9, -0.4], "optB88-vdW": [0.36, 1.69, -4.6, -1.5, 0.7], "RPBE": [0.28, 1.66, -4.4, -1.3, 0.9], "bonds_at_the_saddle": "C–O 1.81 Å", "log10_prefactor": 13.3}, {"step": "HCO* → CO* + H*", "times": "21", "rev-vdW-DF2": [-1.08, 0.34, 10.3, 10.8, 11.2], "r²SCAN+rVV10": [-1.15, 0.31, 10.7, 11.2, 11.5], "optB88-vdW": [-1.01, 0.39, 9.8, 10.4, 10.9], "RPBE": [-1.15, 0.35, 10.2, 10.8, 11.2], "bonds_at_the_saddle": "C–H 1.19 Å", "log10_prefactor": 13.9}, {"step": "C* + O* → CO*", "times": "5", "rev-vdW-DF2": [-0.96, 1.84, -6.1, -2.7, -0.3], "r²SCAN+rVV10": [-0.79, 2.03, -8.2, -4.4, -1.8], "optB88-vdW": [-1.0, 1.84, -6.1, -2.7, -0.3], "RPBE": [-1.24, 1.8, -5.7, -2.4, 0.0], "bonds_at_the_saddle": "C–O 1.86 Å", "log10_prefactor": 13.5}, {"step": "CO* → CO(g)", "times": "26", "rev-vdW-DF2": [2.1, 2.1, -5.7, -1.9, 0.7], "r²SCAN+rVV10": [2.3, 2.3, -7.8, -3.7, -0.8], "optB88-vdW": [2.0, 2.0, -4.6, -1.0, 1.5], "RPBE": [1.58, 1.58, -0.2, 2.7, 4.6], "log10_prefactor": 16.6}, {"step": "2 H* → H2*", "times": "17", "rev-vdW-DF2": [0.57, 0.59, 7.6, 8.9, 9.8], "r²SCAN+rVV10": [0.62, 0.63, 7.1, 8.5, 9.4], "optB88-vdW": [0.53, 0.57, 8.1, 9.3, 10.1], "RPBE": [0.53, 0.55, 8.1, 9.3, 10.1], "bonds_at_the_saddle": "H–H 1.17 Å", "log10_prefactor": 14.1}, {"step": "H2* → H2(g)", "times": "17", "values": "as above"}]}]}, "competing_reactions": {"fastest_steps_of_each_reactant_and_ligand": {"Rh(cod)(Cp)*": [{"step": "Rh(cod)(Cp)* → Rh(cyclo[CCHCHCHCH])(cod)* + H*", "values": "as above"}, {"step": "Rh(cod)(Cp)* → Rh(cod)* + (Cp)*", "note": "Its top isn't a converged saddle, but is held where a learned potential's was.", "rev-vdW-DF2": [-2.05, 7.8, 8.6, 9.2], "r²SCAN+rVV10": [-2.19, 0.5, 7.6, 8.4, 9.0], "optB88-vdW": [-2.1, 0.4, 8.7, 9.3, 9.8], "RPBE": [-1.43, 0.6, 6.5, 7.5, 8.2], "log10_prefactor": 12.8}, {"step": "Rh(cod)(Cp)* → Rh(cyclo[CH2CH2CHCHCH2CHCHCH])(Cp)* + H*", "rev-vdW-DF2": [-1.56, 0.83, 5.7, 7.0, 8.0], "r²SCAN+rVV10": [-1.82, 0.88, 5.2, 6.6, 7.6], "optB88-vdW": [-1.47, 0.77, 6.3, 7.5, 8.4], "RPBE": [-0.27, 0.9, 5.0, 6.4, 7.5], "bonds_at_the_saddle": "C–H 1.56 Å", "log10_prefactor": 14.3}, {"step": "Rh(cod)(Cp)* → Rh(cod)Cp(g)", "rev-vdW-DF2": [1.54, 1.54, 1.6, 4.4, 6.3], "r²SCAN+rVV10": [1.93, 1.93, -2.5, 1.0, 3.5], "optB88-vdW": [1.51, 1.51, 2.0, 4.8, 6.6], "RPBE": [-0.18, 0.0, 13.0, 13.1, 13.1], "log10_prefactor": 18.0}], "HCOOH*": [{"step": "HCOOH* → HCOO* + H*", "values": "as above"}, {"step": "HCOOH* → HCOOH(g)", "rev-vdW-DF2": [0.74, 0.74, 9.0, 10.2, 11.1], "r²SCAN+rVV10": [0.93, 0.93, 6.9, 8.5, 9.6], "optB88-vdW": [0.77, 0.77, 8.6, 9.9, 10.8], "RPBE": [0.09, 0.09, 13.0, 13.1, 13.1], "log10_prefactor": 16.7}, {"step": "HCOOH* → COOH* + H*", "rev-vdW-DF2": [-0.59, 0.46, 8.2, 9.0, 9.6], "r²SCAN+rVV10": [-0.75, 0.41, 8.8, 9.5, 10.0], "optB88-vdW": [-0.5, 0.49, 7.8, 8.7, 9.3], "RPBE": [-0.41, 0.62, 6.5, 7.6, 8.3], "bonds_at_the_saddle": "C–H 1.15 Å", "log10_prefactor": 13.0}], "cod*": [{"step": "cod* → cyclo[CH2CH2CHCHCH2CHCHCH]* + H*", "rev-vdW-DF2": [-0.63, 0.23, 11.5, 11.7, 11.9], "r²SCAN+rVV10": [-0.7, 0.22, 11.5, 11.7, 11.9], "optB88-vdW": [-0.54, 0.31, 10.6, 11.0, 11.3], "RPBE": [-0.46, 0.35, 10.1, 10.6, 11.0], "bonds_at_the_saddle": "C–H 1.33 Å", "log10_prefactor": 13.7}, {"step": "cod* → cod(g)", "rev-vdW-DF2": [2.06, 2.06, -3.5, 0.4, 3.1], "r²SCAN+rVV10": [2.57, 2.57, -9.0, -4.1, -0.8], "optB88-vdW": [1.95, 1.95, -2.3, 1.3, 3.9], "RPBE": [-0.06, 0.0, 13.0, 13.1, 13.1], "log10_prefactor": 18.5}], "(Cp)*": [{"step": "(Cp)* → cyclo[CCHCHCHCH]* + H*", "rev-vdW-DF2": [0.69, 1.13, 2.8, 4.7, 6.0], "r²SCAN+rVV10": [0.66, 1.16, 2.6, 4.5, 5.9], "optB88-vdW": [0.74, 1.19, 2.3, 4.2, 5.6], "RPBE": [0.74, 1.19, 2.3, 4.2, 5.6], "bonds_at_the_saddle": "C–H 1.71 Å", "log10_prefactor": 14.7}, {"step": "(Cp)* → CHCHCHCHCH*", "rev-vdW-DF2": [0.36, 1.14, 1.6, 3.6, 5.0], "r²SCAN+rVV10": [0.31, 1.17, 1.3, 3.3, 4.8], "optB88-vdW": [0.44, 1.2, 0.9, 3.0, 4.5], "RPBE": [1.23, 0.6, 2.8, 4.3], "bonds_at_the_saddle": "C–C 1.99 Å", "log10_prefactor": 13.6}]}, "the_precursor_alone": {"about": "One dose and purge of the precursor on the clean face at 400 °C, in rev-vdW-DF2's simulation.", "gases_given_off_less_taken_up_per_nm2": {"H2(g)": 7.0, "Rh(cod)Cp(g)": -1.3}, "left_on_each_nm2": {"CCHCHC*": 4.2, "C*": 0.19}, "one_of_its_routes": "Rh(cod)Cp(g) → Rh(s) + 13/4 CCHCHC* + 21/4 H2(g)", "steps": [{"step": "Rh(cod)Cp(g) → Rh(cod)(Cp)*", "values": "as above"}, {"step": "Rh(cod)(Cp)* → Rh(cyclo[CCHCHCHCH])(cod)* + H*", "values": "as above"}, {"step": "Rh(cyclo[CCHCHCHCH])(cod)* → Rh(cod)* + cyclo[CCHCHCHCH]*", "values": "as above"}, {"step": "Rh(cod)* → Rh(cyclo[CH2CH2CHCHCH2CHCHCH])* + H*", "values": "as above"}, {"step": "Rh(cyclo[CH2CH2CHCHCH2CHCHCH])* → Rh* + cyclo[CH2CH2CHCHCH2CHCHCH]*", "values": "as above"}, {"step": "cyclo[CH2CH2CHCHCH2CHCHCH]* → cyclo[CH2CHCHCHCH2CHCHCH]* + H*", "values": "as above"}, {"step": "cyclo[CH2CHCHCHCH2CHCHCH]* → cyclo[CCHCH2CHCHCHCH2CH]* + H*", "values": "as above"}, {"step": "cyclo[CCHCH2CHCHCHCH2CH]* → cyclo[CCCH2CHCHCHCH2CH]* + H*", "values": "as above"}, {"step": "cyclo[CCCH2CHCHCHCH2CH]* → cyclo[CCCH2CHCHCCH2CH]* + H*", "values": "as above"}, {"step": "cyclo[CCCH2CHCHCCH2CH]* → cyclo[CCCH2CHCHCCHCH]* + H*", "values": "as above"}, {"step": "cyclo[CCCH2CHCHCCHCH]* → cyclo[CCCHCHCCHCHCH]* + H*", "values": "as above"}, {"step": "cyclo[CCCHCHCCHCHCH]* → CCHCHCHCCHCHC*", "values": "as above"}, {"step": "cyclo[CCHCHCHCH]* → CHCHCHCHC*", "values": "as above"}, {"step": "CHCHCHCHC* → CCHCHCHC* + H*", "values": "as above"}, {"step": "CCHCHCHC* → CHCHCHC* + C*", "times": "3/4", "rev-vdW-DF2": [0.58, 1.68, -4.7, -1.6, 0.5], "r²SCAN+rVV10": [0.44, 1.68, -4.7, -1.7, 0.5], "optB88-vdW": [0.71, 1.69, -4.8, -1.8, 0.4], "RPBE": [0.76, 1.72, -5.2, -2.0, 0.2], "bonds_at_the_saddle": "C–C 2.31 Å", "log10_prefactor": 13.1}, {"step": "Rh* → Rh(s)", "values": "as above"}, {"step": "CCHCHCHCCHCHC* → CHCHCHC* + CCHCHC*", "times": "5/4", "values": "as above"}, {"step": "CHCHCHC* → CCHCHC* + H*", "times": "2", "values": "as above"}, {"step": "C* + H* → CH*", "times": "1/2", "values": "as above"}, {"step": "CH* + C* → CHC*", "times": "1/4", "values": "as above"}, {"step": "CHC* + CH* → CHCHC*", "times": "1/4", "values": "as above"}, {"step": "CCHCHCHC* + CHCHC* → CCHCHCHCCHCHC*", "times": "1/4", "values": "as above"}, {"step": "2 H* → H2*, with no saddle by assumption", "times": "21/4", "values": "as above"}, {"step": "H2* → H2(g)", "times": "21/4", "values": "as above"}]}, "by_thermodynamics": {"about": "Each reactant's most favourable overall reaction by itself or with the film, whatever its rate, among the calculated solids and this network's gases, by rev-vdW-DF2's free energy at 300 °C.", "Rh(cod)Cp": {"reaction": "Rh(cod)Cp(g) → Rh(s) + 35/4 C(s) + 17/4 CH4(g)", "electronic energy, and free energy at 200, 300 and 400 °C with each gas at 1 bar, in eV": {"rev-vdW-DF2": [-5.31, -7.59, -8.02, -8.43], "r²SCAN+rVV10": [-5.47, -7.75, -8.17, -8.58], "optB88-vdW": [-5.5, -7.78, -8.2, -8.61], "RPBE": [-4.63, -6.91, -7.34, -7.74]}, "agreement": "The functionals agree on the sign at 300 °C, where they differ by up to 0.86 eV, or 11% of its mean size."}, "HCOOH": {"reaction": "HCOOH(g) → 3/4 CO2(g) + 1/4 CH4(g) + 1/2 H2O(g)", "electronic energy, and free energy at 200, 300 and 400 °C with each gas at 1 bar, in eV": {"rev-vdW-DF2": [-0.48, -0.78, -0.84, -0.9], "r²SCAN+rVV10": [-0.51, -0.81, -0.87, -0.93], "optB88-vdW": [-0.5, -0.8, -0.86, -0.92], "RPBE": [-0.62, -0.92, -0.98, -1.04]}, "agreement": "The functionals agree on the sign at 300 °C, where they differ by up to 0.14 eV, or 16% of its mean size."}}, "decomposition_in_the_gas": {"method": "Single points in Gaussian bases in our DFT code, on PBE0-D3(BJ) structures, for the single steps that a search with the learned potential OrbMol-v2 found likeliest. Saddles have transition-state theory's rates, and bonds that break without one a ceiling, from rejoining at every collision. The rates are for 10 Pa of the vapour in 100 Pa of N2, and are forward ones alone, so less is lost where the products rejoin. Surfaces, chains and routes of several steps aren't counted, and can be far faster. Against 5 measured rates of silanes' and aluminium alkyls' eliminations at high pressure, the rates were off by a mean factor of 18.1 in ωB97M-V, 19.8 in PBE0-D3(BJ) and 86.0 in r²SCAN-D4. As free-energy barriers, in ωB97M-V, 8 differences between them of over 0.2 eV (0.68 on average) were 29% off, and 100% had the right sign. So ωB97M-V missed our pass mark (tenfold, with differences under 50% off and 85% right in sign). No transition metal's rate was checked, nor the slowing at low pressure. These rates aren't in the simulation.", "Rh(cod)Cp": {"fastest_at_400_°C": "Rh(cod)Cp → RhCp + cod", "doubts": ["A cyclic diene can pass its hydrogens to the metal and on to another ligand, or lose them as H2, in several steps, which the total lacks.", "Some of these results are doubtful; see the notes after them."], "log10 of a ceiling on the calculated channels' forward rate per second at 200, 300 and 400 °C": {"ωB97M-V": [-16.3, -9.9, -5.5], "PBE0-D3(BJ)": [-18.6, -11.9, -7.1], "r²SCAN-D4": [-21.1, -14.0, -8.9], "ωB97M(2)": [-23.5, -15.9, -10.6], "CCSD(T)": [-22.4, -15.0, -9.7]}, "notes_on_the_results": {"doubts": ["The fastest channel, Rh(cod)Cp → RhCp + cod, needs a change of spin, so its real rate may be lower by many powers of ten.", "ωB97M-V's energy of Rh(cod)Cp → RhCp + cod is 55 kJ/mol below CCSD(T)'s 396 (both electronic), so the main value is unsure."]}}, "HCOOH": {"fastest_at_400_°C": "HCOOH → H2O + CO", "log10 of the calculated channels' forward rate per second at 200, 300 and 400 °C": {"ωB97M-V": [-18.4, -13.1, -9.4], "PBE0-D3(BJ)": [-18.0, -12.8, -9.1], "r²SCAN-D4": [-16.7, -11.7, -8.2], "ωB97M(2)": [-18.3, -13.0, -9.3], "CCSD(T)": [-18.4, -13.1, -9.3]}}}}, "simulated_growth": {"about": "Simulated every 25 °C. Growth is the metal's atoms a nm² in the last cycle, and counts from 0.15. It's unlimited, as in chemical vapour deposition, if it's over 30 or if a dose of the precursor by itself still deposits over a quarter as much after 200 to 1,900 s of it, on the shared steps, which lack any traps or routes that this cycle's add. That deposit may then still be changing, by tenfold or more. What one reactant deposits otherwise is named at about that share, and etching is a net loss of the metal. Such rates assume an endless supply of gas. Self-limited growth needn't be saturated, since the cycle may clear the residues that stop a reactant by itself. A window is where growth is self-limited, the metal's share of the deposit is within 9 at.% of the film's, the precursor doesn't go on depositing with its residues, and no foreign solid is named. One is named only if it's favoured at the end of every dose (in unlimited growth, of the precursor's), among the elements and the incomplete set of compounds, nearly all binary, that were calculated. The face also has to hold over one atom a nm² of each of its foreign elements, even if only in whole ligands, so a solid may be favoured within a window too. Of several, the one that gains most for each of its atoms is named, though another may be more stable. Wherever growth passed those tests as self-limited, up to five cycles were also run with the precursor's dose 100 times as long, and likewise with that of any co-reactant with Al or Zn. The precursor's part of a deposit is its metal, and that co-reactant's is all the rest. Unless that part was then under 4.5 atoms a nm², or under 7.5 times the usual growth, whole runs followed with the dose 10 and 100 times as long, and one that swings gives its mean. A rise from one length to the next is steep if each usual dose's length adds over 0.15 atoms a nm², and over a quarter of the usual growth. Growth doesn't count as self-limited where that part passes 45 atoms a nm² (80 for the precursor on a metal, with a co-reactant of Si or B, or with one of Al or Zn where the precursor alone deposits under 0.15) with or after a steep rise, even if it then levels off. Where the hundredfold dose gave under 45, but over 13.5 and over 22.5 times the usual growth, a dose 1,000 times as long was run too, which counts only if its own rise is steep. All those runs start from the clean face, which a longer dose can poison sooner, so a rise can be missed. The amounts are given up to 400 °C, and not for the further runs. All four functionals put every checked deposition from a halide, a carbonyl or RuO4 too far uphill, by about half of its enthalpy's mean size, so a lack of growth, or etching, may be false even where they agree.", "doubt": "The precursor's carbon has no sink in the model's main runs, so any that stays shuts the face, and limits the growth by assumption. A lack of deposition by the precursor alone, or a window's upper end, is therefore no sign that it's stable. In the other limit, if its carbon can also become graphite with no barrier, which may be too easy, the precursor alone first goes on depositing at 375 °C in rev-vdW-DF2. Only bare C atoms and chains become graphite, so any other fragments can jam the face, and delay that by over 100 K.", "rev-vdW-DF2": {"outcomes": {"50 to 400 °C": "no growth of Rh, with solid C favoured", "425 °C": "self-limited growth, with solid C favoured", "450 to 650 °C": "self-limited growth"}, "°C": [100, 150, 200, 250, 300, 350, 400], "Rh in a cycle": [0, 0, 0, 0, 0, 0, 0.024], "Rh from the precursor alone, with no sink for its carbon": [0, 0, 0, 0, 0, 0, 0], "Rh from the precursor alone, if its residues can form solids, and its carbon graphite, with no barrier": [0, 0, 0, 0, 0, 0, 1.6], "C left in broken ligands by its first dose": [8.2, 8.2, 9.7, 18, 18, 18, 17], "at_400_°C_where_the_cycles_give_no_growth": {"left_on_each_nm2": {"CCHCHC*": 4.3, "O*": 1.4, "C*": 0.084}, "most_limiting_step": "CH* + O* → HCO*, in the dose and purge of HCOOH. Its barrier on the bare face is 1.68 eV. Made ten times faster both ways, it raises the growth a few cycles later from 0.024 to 1.3, the most of 41 tried that pile up no residue. Over the last 20 of 200 more cycles the mean growth is 1.3 with that haste, and 0.024 without."}}, "r²SCAN+rVV10": {"outcomes": {"50 °C": "no growth of Rh", "75 to 450 °C": "no growth of Rh, with solid C favoured", "475 °C": "self-limited growth, with solid C favoured", "500 to 650 °C": "self-limited growth"}, "°C": [100, 150, 200, 250, 300, 350, 400], "Rh in a cycle": [0, 0, 0, 0, 0, 0, 0], "Rh from the precursor alone, with no sink for its carbon": [0, 0, 0, 0, 0, 0, 0], "Rh from the precursor alone, if its residues can form solids, and its carbon graphite, with no barrier": [0, 0, 0, 0, 0, 0, 0.73], "C left in broken ligands by its first dose": [8.3, 8.7, 10, 18, 18, 18, 18], "at_400_°C_where_the_cycles_give_no_growth": {"left_on_each_nm2": {"CCHCHC*": 4.4, "O*": 1.3}, "most_limiting_step": "C* + O* → CO*, in the dose and purge of HCOOH. Its barrier on the bare face is 2.03 eV. Made ten times faster both ways, it raises the growth a few cycles later from 0.00049 to 0.0014, the most of 43 tried that pile up no residue. Over the last 20 of 200 more cycles the mean growth is 0.0014 with that haste, and 0.00049 without."}}, "optB88-vdW": {"outcomes": {"50 °C": "no growth of Rh", "75 to 400 °C": "no growth of Rh, with solid C favoured", "425 to 650 °C": "self-limited growth"}, "°C": [100, 150, 200, 250, 300, 350, 400], "Rh in a cycle": [0, 0.006, 0, 0, 0, 0.0064, 0.12], "Rh from the precursor alone, with no sink for its carbon": [0, 0, 0.023, 0, 0, 0, 0], "Rh from the precursor alone, if its residues can form solids, and its carbon graphite, with no barrier": [0, 0, 0.023, 0, 0, 0.0087, 0.7], "C left in broken ligands by its first dose": [8.4, 8.6, 9.2, 18, 18, 18, 18], "at_400_°C_where_the_cycles_give_no_growth": {"left_on_each_nm2": {"CCHCHC*": 4.0, "O*": 1.4, "C*": 0.39}, "most_limiting_step": "HCOOH* → COOH* + H*, in the dose and purge of HCOOH. Its barrier on the bare face is 0.49 eV. Made ten times faster both ways, it raises the growth a few cycles later from 0.12 to 1.1, the most of 43 tried that pile up no residue. Over the last 20 of 200 more cycles the mean growth is 1.1 with that haste, and 0.12 without."}}, "RPBE": {"outcomes": {"50 to 650 °C": "no growth of Rh"}, "°C": [100, 150, 200, 250, 300, 350, 400], "Rh in a cycle": [0, 0, 0, 0, 0, 0, 0], "Rh from the precursor alone, with no sink for its carbon": [0, 0, 0, 0, 0, 0, 0], "Rh from the precursor alone, if its residues can form solids, and its carbon graphite, with no barrier": [0, 0, 0, 0, 0, 0, 0], "C left in broken ligands by its first dose": [0, 0, 0, 0, 0, 0, 0], "at_400_°C_where_the_cycles_give_no_growth": {"left_on_each_nm2": {"O*": 1.8}, "most_limiting_step": "Rh(cod)(Cp)* → Rh(cyclo[CCHCHCHCH])(cod)* + H*, in the dose and purge of Rh(cod)Cp. Its barrier on the bare face is 0.65 eV. Made ten times faster both ways, it raises the growth a few cycles later from 6.8e-06 to 4.7e-05, the most of 45 tried that pile up no residue. Over the last 20 of 200 more cycles the mean growth is 5.7e-05 with that haste, and 6.8e-06 without."}}, "rev-vdW-DF2, if every adsorbate crowds every other": {"50 to 400 °C": "no growth of Rh, with solid C favoured", "425 to 650 °C": "self-limited growth"}}, "one_simulated_cycle": {"about": "Cycle 30 of rev-vdW-DF2's simulation at 425 °C, on each nm². Only the largest amounts are given.", "doses": [{"dose": "Rh(cod)Cp", "gases_given_off_less_taken_up": {"H2(g)": 1.5, "Rh(cod)Cp(g)": -0.36, "CO(g)": 0.011}, "left_after_its_purge": {"CCHCHC*": 4.4}}, {"dose": "HCOOH", "gases_given_off_less_taken_up": {"HCOOH(g)": -180000, "H2(g)": 180000, "CO2(g)": 180000, "CO(g)": 2900, "H2O(g)": 2900}, "left_after_its_purge": {"CCHCHC*": 2.9, "C*": 1.4}}]}, "simulated_window_up_to_400_°C": {"rev-vdW-DF2": "none", "r²SCAN+rVV10": "none", "optB88-vdW": "none", "RPBE": "none", "agreement": "No functional has one.", "rev-vdW-DF2, if every adsorbate crowds every other": "none"}}